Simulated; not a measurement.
{"formula": "Rb3SiH7", "space_group": "P4/mbm", "property": "band gap", "method": {"name": "HSE06, without phonons or spin–orbit coupling, but for the values that name the coupling", "program": "dft", "known_error": "In our tests on 150 semiconductors to which it gave 1 to 4 eV, HSE06 missed the measured gap by 0.3 eV on average, and was up to about 1 eV too narrow in ionic ones."}, "structure": {"cell": {"a": 7.776, "c": 5.773}, "sites": [["Rb", "2a", 0, 0, 0], ["Rb", "4h", 0.1785, 0.6785, 0.5], ["Si", "2d", 0, 0.5, 0], ["H", "2b", 0, 0, 0.5], ["H", "4g", 0.1456, 0.6456, 0], ["H", "8k", 0.397, 0.897, 0.1991]], "relaxed_in": "r²SCAN", "starting_structure": "a calculated one from the Alexandria database"}, "values": {"band_gap_eV": 3.88, "gap_type": "indirect", "valence_top_at": "Z", "conduction_bottom_at": "Γ", "least_direct_gap_eV": 4.17, "least_direct_gap_at": "Z", "band_gap_with_spin_orbit_eV": 3.88}, "ground_state": {"method": "r²SCAN", "program": "dft", "energy_above_hull_meV_per_atom": 10, "band_gap_eV": 3.24, "magnetic_order": "none"}, "notes_on_the_results": {"notes": ["Spin–orbit coupling doesn't change the gap in r²SCAN on this structure, and so is taken not to change HSE06's."]}, "run_times": {"this_property": ["HSE06 single point (22 atoms, 16 k-points): 6 s on 16 vCPUs (AMD EPYC).", "r²SCAN+SOC single point with band energies (22 atoms, 36 k-points, with a search for the band edges over many further k-points): 9 s on 16 vCPUs (AMD EPYC).", "Together these used 4.0 vCPU-minutes.", "Of these, the runs added for a study of the band edges with spin–orbit coupling (methods run: r²SCAN+SOC) used 2.4 vCPU-minutes.", "A calculation may also rest on runs that weren't added for it."]}}